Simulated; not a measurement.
{"formula": "InVO4", "space_group": "Cmcm", "property": "point defect", "of": {"defect": "F on O's site", "site": ["O", "8f", 0, 0.248, 0.0458]}, "method": {"name": "HSE06 supercell at one k-point, with the atoms held where r²SCAN left them after a search in PBEsol, and corrected for its size", "program": "VASP 6.6.1, with our DFT code for the band gap and the permittivities, and pydefect 0.10.1 for the correction", "known_error": "Twenty donors' levels were 0.13 eV from measured ones on average, but the eight deeper than 0.1 eV were 0.3 off and the worst 1.2."}, "notes": ["Charges from +1 to −1 were calculated, in a supercell of 72 atoms whose images lie 9.6 Å apart. There, at one mean-value k-point, away from Γ, VASP relaxed nine defect structures with PBEsol, and then, with r²SCAN, the best at each charge that the defect held. A relaxation stops, often at its first step in the second functional, once it is predicted to gain under 4 meV more in the first or 8 meV in the second, and that gain is counted. One that runs out of steps may have up to 50 meV left. The size correction (after Kumagai and Oba) uses a static permittivity of 7.9 to 10.8 by axis. Of two sites it is on the one that is lowest at a charge of +1, by 0.26 eV in PBEsol. Its other charges were started only there, and on another site its levels may differ.", "Each charge's spin was chosen in PBEsol, at a k-point that splits degenerate levels, so a higher one may be the true one. Only the nearest neighbours are listed, so longer bonds may be left out.", "The remaining notes are on the crystal's structure and ground state.", "In our tests on thirteen oxides of pentavalent V, the gap in r²SCAN was from 13% narrower than the measured one to 30% wider, and more often wider."], "caution": "Some of these results are doubtful; see the notes after them.", "values": {"host_band_gap_eV": 4.71, "stable_charges": [1, 0, -1], "transition_levels": [{"charges": "+1/0", "above_valence_band_eV": 2.8, "below_conduction_band_eV": 1.91}, {"charges": "0/-1", "above_valence_band_eV": 4.61, "below_conduction_band_eV": 0.11}]}, "structure": {"cell": {"a": 5.745, "b": 8.523, "c": 6.645}, "sites": [["In", "4a", 0, 0, 0], ["V", "4c", 0, 0.3599, 0.25], ["O", "8f", 0, 0.248, 0.0458], ["O", "8g", 0.2431, 0.9752, 0.25]], "relaxed_in": "r²SCAN", "starting_structure": "a measured one from the Crystallography Open Database"}, "ground_state": {"method": "r²SCAN", "program": "our DFT code", "energy_above_hull_meV_per_atom": 0, "magnetic_order": "none"}, "notes_on_the_results": {"notes": ["VASP then ran HSE06 on three of the defect's structures and on the perfect cell, with the atoms held. Those are the states that were stable in r²SCAN or might become so, and the hybrid hasn't tested any other charge. The valence-band top is the perfect cell's highest level, moved by r²SCAN's step from its k-point to the true top, and the gap of 4.7 eV is HSE06's by our DFT code.", "As the Fermi level rises through the gap, the defect's charge goes from +1 to 0, then −1. (+1/0) lies 2.80 eV above the valence-band top and 1.91 eV below the conduction-band bottom. (0/−1) lies 4.61 eV above the valence-band top and 0.11 eV below the conduction-band bottom.", "Counting from the valence-band top, the study from r²SCAN's energies, in the same gap, has (+1/0) at 3.21 eV.", "At a charge of +1, it has 1 V at 1.79 Å, where O had 1 V at 1.66 Å. At a charge of 0, with one unpaired electron and 91% of the atoms' spin on one V, it has 1 V at 1.87 Å and 1 In at 2.18 Å, where O had 1 V at 1.66 Å and 1 In at 2.14 Å. At a charge of −1, with two unpaired electrons and 84% of the atoms' spin on one V, it has 1 V at 1.90 Å and 1 In at 2.16 Å, where O had 1 V at 1.66 Å and 1 In at 2.14 Å.", "At a charge of −1, HSE06 leaves a force of 2.8 eV/Å, net of any in the perfect cell, on an atom, so that state might gain up to some tenths of an eV by relaxing.", "At a charge of −1 the extra electrons spread widely from each of the search's usual starting structures that settled in PBEsol, whose conduction band lies too low. So three distorted starting structures were relaxed again at a k-point where that band lies 0.08 eV higher. None gave a settled structure with those electrons localised in the gap. A DX centre isn't ruled out.", "The level (0/−1) lies so near the conduction-band bottom that the charge −1 may not be stable. In the study in r²SCAN, the last electron at a charge of −1 is bound hardly more deeply, if at all, than one that traps itself in the perfect crystal, which gains 0.50 eV with its self-interaction avoided. So it may belong or pass to the host, and that charge may not be stable. In such a compound of V, HSE06's gap may be too wide as well as too narrow, and the levels' depths err with it."]}, "run_times": {"this_property": ["Our DFT code, r²SCAN single point (12 atoms, 60 k-points): 9 s on 4 vCPUs (Intel Xeon Platinum 8375C).", "Our DFT code, HSE06 single point with band energies (12 atoms, 45 k-points, bands at 1 k-point): 47 s on 16 vCPUs (Intel Xeon).", "Our DFT code, r²SCAN single point with band energies (12 atoms, 180 k-points, bands at 4 k-points): 18 s on 4 vCPUs (Intel Xeon).", "Our DFT code, r²SCAN DFPT Γ-point phonons, permittivity and Born charges with their ground state (12 atoms, 60 k-points, further k-points of its own for the field's response): 28 s on 16 vCPUs (AMD EPYC).", "pydefect, finite-size charge corrections, 11 runs: 2 to 3 s each on 4 vCPUs (AMD EPYC), summing to 30 s.", "Its runs, timed or not, include those on the perfect crystal, and the semilocal search for the defect's structures."]}}